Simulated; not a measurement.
{"formula": "CuZn2InSe4", "space_group": "I-42m", "property": "point defect", "of": {"defect": "Pm on In's site"}, "method": {"name": "HSE06 supercell at one k-point, with the atoms held where r²SCAN left them after a search in PBEsol, and corrected for its size, with the 4f electrons of Pm held in the core, as many as Pm³⁺ has", "program": "VASP 6.6.1, with our DFT code for the band gap and the permittivities, and pydefect 0.10.1 for the correction", "known_error": "This sort of defect wasn't checked systematically, but donors' levels deeper than 0.1 eV were 0.3 eV from measured ones on average, and anion vacancies' 0.5 eV; any level at which the 4f shell of Pm gains or loses an electron is missing, and so is any charge that needs one."}, "notes": ["Charges from +2 to −2 were calculated, in a supercell of 48 atoms whose images lie 10.7 Å apart. There, at one mean-value k-point, away from Γ, VASP relaxed 13 defect structures with PBEsol, and then, with r²SCAN, the best at each charge that the defect held. A relaxation stops, often at its first step in the second functional, once it is predicted to gain under 4 meV more in the first or 8 meV in the second, and that gain is counted. One that runs out of steps may have up to 50 meV left. The size correction (after Kumagai and Oba) uses a static permittivity of 11.0 to 11.2 by axis.", "VASP then ran HSE06 on one of the defect's structures and on the perfect cell, with the atoms held. Those are the states that were stable in r²SCAN or might become so, and the hybrid hasn't tested any other charge. The valence-band top is the perfect cell's highest level, moved by r²SCAN's step from its k-point to the true top, and the gap of 1.4 eV is HSE06's by our DFT code.", "The 4f electrons of Pm are held in the core, so any band edge, level or trapping that they would bring is left out.", "An electron that might trap itself beside it wasn't sought. Only the nearest neighbours are listed, so longer bonds may be left out.", "The remaining notes are on the crystal's structure and ground state.", "r²SCAN puts Cu's and Ag's filled d levels too high, so such a compound's gap is typically 0.6 to 1.1 eV too narrow, and can close."], "structure": {"cell": {"a": 5.735, "c": 11.497}, "sites": [["Cu", "2a", 0, 0, 0], ["Zn", "4d", 0, 0.5, 0.25], ["In", "2b", 0, 0, 0.5], ["Se", "8i", 0.2356, 0.2356, 0.1284]], "relaxed_in": "r²SCAN", "starting_structure": "a calculated one from the Materials Project"}, "values": {"host_band_gap_eV": 1.43, "stable_charges": [0], "transition_levels": []}, "ground_state": {"method": "r²SCAN", "program": "our DFT code", "energy_above_hull_meV_per_atom": 5, "magnetic_order": "none"}, "notes_on_the_results": {"notes": ["The defect is neutral at every Fermi level, with no level found in the gap. No positive state was found to be stable in the gap. No negative state was found to be stable in the gap.", "Counting from the valence-band top, the study from r²SCAN's energies, in the same gap, has no level in the gap.", "At a charge of 0, it has 4 Se at 2.78 Å, where In had 4 Se at 2.60 Å."]}, "run_times": {"this_property": ["Our DFT code, r²SCAN single point (8 atoms, 75 k-points): 10 s on 4 vCPUs (AMD EPYC).", "Our DFT code, HSE06 single point (8 atoms, 75 k-points): 33 s on 16 vCPUs (AMD EPYC).", "Our DFT code, r²SCAN single point with band energies (8 atoms, 5×5×5 k-mesh, bands at 4 k-points): 12 s on 4 vCPUs (AMD EPYC).", "Our DFT code, r²SCAN DFPT Γ-point phonons, permittivity and Born charges with their ground state (8 atoms, 200 k-points, further k-points of its own for the field's response): 70 s on 16 vCPUs (AMD EPYC).", "pydefect, finite-size charge corrections, 13 runs: 2 to 3 s each on 4 vCPUs, summing to 31 s.", "Its runs, timed or not, include those on the perfect crystal, and the semilocal search for the defect's structures."]}}